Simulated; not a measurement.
{"material": "HfO2 with W on 12.5% of the cation sites and compensating vacancies on 6.25% of the cation sites, stress-free", "series": ["Fluorite oxides with 4 W on cation sites and 2 cation vacancies, in a cell of 32 formula units, stress-free: the host changes", "HfO2 with 2n W on cation sites and n cation vacancies, in a cell of 32 formula units, stress-free: the number n changes"], "method": "Plane-wave PAW DFT in our DFT code, with static nuclei, in a neutral periodic cell of 32 formula units, Hf26W4O64. Structures were searched with the learned potential PET-MAD, which also proposed the steps, and relaxed on r²SCAN+rVV10's forces at the k-point (¼, ¼, ¼). Values in r²SCAN, PBEsol and LDA are each relaxed again in that functional, on its own lattice, and HSE06's are single points on the r²SCAN+rVV10 structures. Energies, gaps and charges are taken on four k-points that include Γ, after a search for lower electronic states, which also tries spin in the main method, and in the others if the gap is narrow. A gap is between the last filled and the first empty level there, a defect's included. The smooth cutoff is centred at 570 eV, or 510 eV in HSE06. The cell's edges are free and its angles held, but for the monoclinic phase's own. The polar phase's long axis is a, its polar and spacer layers alternate along b, and its polar axis is c. Space groups are those of the pure oxides. Each phase was tested for a plateau by relaxing its atoms further, towards 0.001 eV/Å, and then its cell if they moved, and any fall of over 0.5 meV per formula unit was kept. The cations are in one fixed quasi-random arrangement. Coordinations are Hoppe's effective ones, with their weighted bond lengths. PET-MAD tried each compensating vacancy or guest anion on each site in turn, separately in each stress-free phase. The search for the tetragonal phase leans against forms in which Hf and Zr lose their eighth bond, and of two searches for a sevenfold phase, one that keeps it whole is preferred to one that half collapses. Two cells' levels are lined up by the mean electrostatic potential at their O atoms. There is no vibrational, surface or interface energy.", "known_errors": ["The checks against measurements give mean differences, for r²SCAN+rVV10 unless another method is named. Our marks were set beforehand. A value's is in brackets, and changes between compositions or stresses have to be within 50% of their size, with 80% going the right way.", "The polar phase's lattice constants, against measured ones of HfO2 with Ce, Y or Zr and of ZrO2: 0.6% off on 16 values (mark 1%). This met our marks.", "The HSE06 gap, against a film of Hf0.5Zr0.5O2: 6% too high on 1 value (mark 10%). This met our marks.", "The tetragonal phase's energy over the monoclinic's at 0 K, against the heats of that change in hot HfO2 and ZrO2: 28% too high on 2 values (mark 30%); the change is 98% off. This missed our marks.", "Whether the dopants with which one lab found a high remanent polarisation (Y, La, Sr, Ba, Nd, Sm and Er) favour polar over monoclinic HfO2, at 6.25%, more than those with a low one (Al, Ga, In, Mg, Co and Ni): 42 of 42 pairs go the right way. This met our marks. The order within either group wasn't tested.", "Which way HfO2's phases move with more Y, Sr, Ba, Mg or Ce, against experiment: 5 of 6 go the right way. This met our marks. The wrong one is Mg's.", "Other dopants weren't checked, nor the effects of vacancies or strain.", "VASP's r²SCAN+rVV10 differs by 6% on 23 energies (of 36 meV per formula unit on average).", "In undoped crystals, on 33 energies (of 47 meV per formula unit on average), the differences from the RPA are 6% for r²SCAN+rVV10, 33% for r²SCAN, 13% for PBEsol, 35% for LDA and 50% for HSE06.", "A doped cell's stress-free phases are searched twice, the second time harder. So a lower form may remain.", "Another quasi-random arrangement of the dopants changed 84 energies between phases by 24% on average, and 28 meV per formula unit at most."], "doubts": ["Some of these results are doubtful; see the notes after them."], "energy_over_the_polar_phase_meV_per_formula_unit": {"monoclinic (P2₁/c)": {"r²SCAN+rVV10": -47.7, "r²SCAN": -59.2, "PBEsol": -66.4, "LDA": -62.4, "HSE06": -67.0, "methods_agree_on_the_sign": "yes"}, "antipolar orthorhombic (Pbca)": {"r²SCAN+rVV10": 2.1, "r²SCAN": 13.5, "PBEsol": -0.3, "LDA": -12.3, "HSE06": 19.2, "methods_agree_on_the_sign": "no"}, "tetragonal (P4₂/nmc)": {"r²SCAN+rVV10": 18.1, "r²SCAN": 20.7, "HSE06": 13.3, "methods_agree_on_the_sign": "yes among these, but there is no value in PBEsol and LDA"}, "non-polar orthorhombic (Pbcn)": {"r²SCAN+rVV10": 4.5, "r²SCAN": -32.3, "PBEsol": 2.3, "HSE06": -54.6, "methods_agree_on_the_sign": "no among these, but there is no value in LDA"}}, "lowest_of_these": {"r²SCAN+rVV10": "monoclinic", "r²SCAN": "monoclinic", "PBEsol": "monoclinic", "LDA": "monoclinic", "HSE06": "monoclinic"}, "r²SCAN+rVV10_over_the_polar_phase_in_two_other_quasi_random_arrangements_searched_once_meV_per_formula_unit": [{"monoclinic": -42.0, "antipolar": -4.6, "tetragonal": -10.5, "Pbcn": -5.0}, {"monoclinic": -25.7, "antipolar": 2.7, "tetragonal": 11.5, "Pbcn": -4.8}], "changes": {"from": "HfO2, stress-free", "the monoclinic (P2₁/c) phase's energy over the polar phase's, in meV per formula unit": {"r²SCAN+rVV10": -3.5, "r²SCAN": 2.5, "PBEsol": -5.6, "LDA": -12.8, "HSE06": 2.3, "methods_agree_on_the_sign": "no"}, "the antipolar orthorhombic (Pbca) phase's energy over the polar phase's, in meV per formula unit": {"r²SCAN+rVV10": 21.9, "r²SCAN": 29.5, "PBEsol": 16.4, "LDA": 6.3, "HSE06": 32.6, "methods_agree_on_the_sign": "yes"}, "the tetragonal (P4₂/nmc) phase's energy over the polar phase's, in meV per formula unit": {"r²SCAN+rVV10": -63.2, "r²SCAN": -62.0, "HSE06": -63.9, "methods_agree_on_the_sign": "yes among these, but there is no value in PBEsol and LDA"}, "the non-polar orthorhombic (Pbcn) phase's energy over the polar phase's, in meV per formula unit": {"r²SCAN+rVV10": -61.4, "r²SCAN": -52.7, "PBEsol": -60.3, "HSE06": -50.5, "methods_agree_on_the_sign": "yes among these, but there is no value in LDA"}, "the polar phase's gap, in eV": {"r²SCAN+rVV10": -1.79, "r²SCAN": -1.75, "PBEsol": -1.58, "LDA": -1.68, "HSE06": -1.88, "methods_agree_on_the_sign": "yes"}, "the polar phase's last filled and first empty levels, in eV": {"HSE06": [0.33, -1.55]}}, "phases": {"polar orthorhombic (Pca2₁)": {"search": "PET-MAD relaxed 231 starts, of which 155 kept this phase, and r²SCAN+rVV10 refined 13.", "r²SCAN+rVV10": {"a_b_c_A": [5.258, 4.996, 5.051], "volume_per_cation_site_A3": 33.17, "by_element": {"W": {"coordination": 5.0, "bond_A": 1.891, "bader_charge_e": 3.09}, "Hf": {"coordination": 6.5, "bond_A": 2.118, "bader_charge_e": 2.73}, "O": {"coordination": 2.9, "bond_A": 2.073, "bader_charge_e": -1.3}}, "mean_anion_shifts_from_fluorite_A": {"tetragonal_along_a": 0.375, "polar_along_c": 0.239, "antipolar_along_c": 0.301}, "rms_shift_from_the_pure_phase_A": 0.18}, "r²SCAN": {"a_b_c_A": [5.3, 5.007, 5.072]}, "PBEsol": {"a_b_c_A": [5.253, 5.0, 5.05]}, "LDA": {"a_b_c_A": [5.187, 4.959, 5.003]}, "gap_eV": {"r²SCAN+rVV10": 3.19, "r²SCAN": 3.23, "PBEsol": 2.8, "LDA": 2.69, "HSE06": 4.26}, "lowest_sites_found": [{"what": "cation vacancy", "bonded_sites": ["O", "O", "O", "O", "O", "O", "O"], "nearest_dopant_A": 3.4, "nearest_vacancy_A": 3.7}, {"what": "cation vacancy", "bonded_sites": ["O", "O", "O", "O", "O", "O", "O"], "nearest_dopant_A": 3.4, "nearest_vacancy_A": 3.7}]}, "monoclinic (P2₁/c)": {"search": "PET-MAD relaxed 171 starts, of which 170 kept this phase, and r²SCAN+rVV10 refined 5.", "r²SCAN+rVV10": {"a_b_c_A": [5.267, 5.084, 5.148], "angles_deg": [90.0, 90.0, 99.7], "volume_per_cation_site_A3": 33.98, "by_element": {"W": {"coordination": 4.9, "bond_A": 1.899, "bader_charge_e": 3.09}, "Hf": {"coordination": 6.6, "bond_A": 2.117, "bader_charge_e": 2.72}, "O": {"coordination": 3.1, "bond_A": 2.081, "bader_charge_e": -1.3}}}, "r²SCAN": {"a_b_c_A": [5.306, 5.109, 5.149], "angles_deg": [90.0, 90.0, 99.8]}, "PBEsol": {"a_b_c_A": [5.274, 5.092, 5.145], "angles_deg": [90.0, 90.0, 100.0]}, "LDA": {"a_b_c_A": [5.192, 5.036, 5.118], "angles_deg": [90.0, 90.0, 100.0]}, "gap_eV": {"r²SCAN+rVV10": 3.04, "r²SCAN": 3.09, "PBEsol": 2.69, "LDA": 2.6, "HSE06": 4.11}, "last_filled_and_first_empty_levels'_shifts_from_the_polar_phase_eV": {"HSE06": [-0.11, -0.26]}, "lowest_sites_found": [{"what": "cation vacancy", "bonded_sites": ["O", "O", "O", "O", "O", "O", "O"], "nearest_dopant_A": 3.3, "nearest_vacancy_A": 8.4}, {"what": "cation vacancy", "bonded_sites": ["O", "O", "O", "O", "O", "O", "O"], "nearest_dopant_A": 3.3, "nearest_vacancy_A": 8.4}]}, "antipolar orthorhombic (Pbca)": {"search": "PET-MAD relaxed 171 starts, of which 171 kept this phase, and r²SCAN+rVV10 refined 16.", "r²SCAN+rVV10": {"a_b_c_A": [5.197, 4.956, 5.042], "volume_per_cation_site_A3": 32.47, "by_element": {"W": {"coordination": 5.7, "bond_A": 1.95, "bader_charge_e": 3.1}, "Hf": {"coordination": 6.7, "bond_A": 2.126, "bader_charge_e": 2.73}, "O": {"coordination": 3.1, "bond_A": 2.089, "bader_charge_e": -1.3}}}, "r²SCAN": {"a_b_c_A": [5.209, 4.973, 5.06]}, "PBEsol": {"a_b_c_A": [5.197, 4.958, 5.043]}, "LDA": {"a_b_c_A": [5.155, 4.915, 4.996]}, "gap_eV": {"r²SCAN+rVV10": 2.77, "r²SCAN": 2.79, "PBEsol": 2.42, "LDA": 2.38, "HSE06": 3.83}, "last_filled_and_first_empty_levels'_shifts_from_the_polar_phase_eV": {"HSE06": [0.02, -0.4]}, "lowest_sites_found": [{"what": "cation vacancy", "bonded_sites": ["O", "O", "O", "O", "O", "O", "O"], "nearest_dopant_A": 3.7, "nearest_vacancy_A": 7.1}, {"what": "cation vacancy", "bonded_sites": ["O", "O", "O", "O", "O", "O", "O"], "nearest_dopant_A": 3.4, "nearest_vacancy_A": 7.1}]}, "tetragonal (P4₂/nmc)": {"search": "PET-MAD relaxed 271 starts, of which 163 kept this phase, and r²SCAN+rVV10 refined 18.", "r²SCAN+rVV10": {"a_b_c_A": [5.097, 5.05, 5.142], "volume_per_cation_site_A3": 33.09, "by_element": {"W": {"coordination": 5.5, "bond_A": 1.897, "bader_charge_e": 3.13}, "Hf": {"coordination": 6.7, "bond_A": 2.135, "bader_charge_e": 2.74}, "O": {"coordination": 3.0, "bond_A": 2.085, "bader_charge_e": -1.31}}, "rms_shift_from_the_pure_phase_A": 0.42, "share_of_Hf_and_Zr_with_eight_bonds_of_those_that_vacancies_allow": 0.46}, "r²SCAN": {"a_b_c_A": [5.114, 5.063, 5.158]}, "gap_eV": {"r²SCAN+rVV10": 2.93, "r²SCAN": 2.96, "HSE06": 3.98}, "last_filled_and_first_empty_levels'_shifts_from_the_polar_phase_eV": {"HSE06": [-0.1, -0.37]}, "lowest_sites_found": [{"what": "cation vacancy", "bonded_sites": ["O", "O", "O", "O", "O", "O", "O", "O"], "nearest_dopant_A": 3.6, "nearest_vacancy_A": 7.2}, {"what": "cation vacancy", "bonded_sites": ["O", "O", "O", "O", "O", "O", "O", "O"], "nearest_dopant_A": 3.6, "nearest_vacancy_A": 7.2}]}, "non-polar orthorhombic (Pbcn)": {"search": "PET-MAD relaxed 171 starts, of which 168 kept this phase, and r²SCAN+rVV10 refined 13.", "r²SCAN+rVV10": {"a_b_c_A": [5.709, 4.863, 5.191], "volume_per_cation_site_A3": 36.03, "by_element": {"W": {"coordination": 4.9, "bond_A": 1.874, "bader_charge_e": 3.12}, "Hf": {"coordination": 5.7, "bond_A": 2.072, "bader_charge_e": 2.73}, "O": {"coordination": 2.6, "bond_A": 2.032, "bader_charge_e": -1.3}}}, "r²SCAN": {"a_b_c_A": [5.746, 4.866, 5.215]}, "PBEsol": {"a_b_c_A": [5.725, 4.864, 5.194]}, "gap_eV": {"r²SCAN+rVV10": 3.48, "r²SCAN": 3.5, "PBEsol": 3.11, "HSE06": 4.53}, "last_filled_and_first_empty_levels'_shifts_from_the_polar_phase_eV": {"HSE06": [-0.26, 0.01]}, "lowest_sites_found": [{"what": "cation vacancy", "bonded_sites": ["O", "O", "O", "O", "O", "O"], "nearest_dopant_A": 3.4, "nearest_vacancy_A": 3.6}, {"what": "cation vacancy", "bonded_sites": ["O", "O", "O", "O", "O", "O"], "nearest_dopant_A": 3.4, "nearest_vacancy_A": 3.6}]}}, "r²SCAN+rVV10_structure_of_the_polar_phase": {"cell_A": [[10.515, 0.0, 0.0], [0.0, 9.991, 0.0], [0.0, 0.0, 10.102]], "fractional_positions": {"W": "0.0395 0.9989 0.9952; 0.2291 0.5132 0.2371; 0.5315 0.4977 0.5094; 0.4620 0.7670 0.7877", "Hf": "0.0244 0.0081 0.5052; 0.9828 0.2358 0.2482; 0.9862 0.2343 0.7454; 0.0152 0.5114 0.9996; 0.0175 0.5012 0.4992; 0.9796 0.7430 0.2496; 0.9948 0.7413 0.7471; 0.2356 0.0113 0.2480; 0.2661 0.2324 0.9885; 0.2597 0.2375 0.5095; 0.2281 0.5048 0.7591; 0.2580 0.7446 0.4966; 0.5185 0.0253 0.0042; 0.5107 0.0067 0.4942; 0.4869 0.2465 0.2508; 0.4766 0.2300 0.7500; 0.5123 0.5111 0.9915; 0.4647 0.7439 0.2381; 0.7331 0.0071 0.2467; 0.7381 0.0082 0.7537; 0.7715 0.2443 0.9956; 0.7670 0.2333 0.4994; 0.7290 0.5079 0.2444; 0.7457 0.5080 0.7509; 0.7616 0.7463 0.9999; 0.7739 0.7488 0.5051", "O": "0.1335 0.1432 0.1213; 0.1166 0.1449 0.3711; 0.1209 0.1562 0.6177; 0.1027 0.1469 0.8878; 0.0691 0.4100 0.1842; 0.1909 0.4122 0.4138; 0.0694 0.4053 0.6738; 0.1801 0.4049 0.9305; 0.1362 0.6335 0.1339; 0.1020 0.6395 0.3740; 0.1448 0.6345 0.6226; 0.1057 0.6324 0.8697; 0.0568 0.9179 0.1751; 0.1815 0.9079 0.4188; 0.0705 0.8931 0.6588; 0.1769 0.9185 0.9557; 0.3842 0.1204 0.1263; 0.3652 0.1131 0.3730; 0.3931 0.1134 0.6124; 0.3772 0.1050 0.8779; 0.3068 0.3527 0.1844; 0.4415 0.3589 0.4291; 0.3172 0.3399 0.6824; 0.4284 0.3431 0.9285; 0.3776 0.5857 0.1232; 0.3282 0.6215 0.3485; 0.3978 0.5835 0.5784; 0.3893 0.5961 0.8395; 0.3178 0.8504 0.1879; 0.4299 0.8350 0.4329; 0.3279 0.8043 0.6867; 0.4330 0.8472 0.9383; 0.6353 0.1498 0.1251; 0.6124 0.1441 0.3742; 0.6354 0.1286 0.6246; 0.6219 0.1519 0.8739; 0.5668 0.4071 0.1702; 0.6849 0.4007 0.4214; 0.5728 0.4004 0.6664; 0.6805 0.4168 0.9248; 0.6283 0.6484 0.1177; 0.5823 0.6172 0.3705; 0.6554 0.6169 0.6048; 0.6128 0.6597 0.8590; 0.5637 0.9141 0.1806; 0.6799 0.9050 0.4282; 0.5627 0.8871 0.6900; 0.6818 0.9168 0.9345; 0.8863 0.1051 0.1168; 0.8632 0.1051 0.3704; 0.8811 0.0983 0.6232; 0.8668 0.1076 0.8707; 0.8197 0.3441 0.1744; 0.9326 0.3369 0.4268; 0.8187 0.3388 0.6734; 0.9273 0.3511 0.9197; 0.8823 0.6081 0.1232; 0.8511 0.6095 0.3727; 0.8977 0.6073 0.6247; 0.8611 0.6176 0.8761; 0.8124 0.8391 0.1781; 0.9315 0.8433 0.4237; 0.8155 0.8365 0.6853; 0.9373 0.8579 0.9319"}}, "notes_on_the_results": {"doubts": ["The cell that is listed as tetragonal is so only on average. It has distorted with the cell's own period, and only 46% of the Hf and Zr that could have eight bonds keep them. An undistorted tetragonal phase would lie higher.", "In PBEsol, the tetragonal phase distorted past our own limits for counting it as that phase. It ended 0.42 Å rms from the pure tetragonal phase, with 6 atoms over 0.7 Å from its sites, and 28% of the way to the polar phase.", "In LDA, the tetragonal phase distorted past our own limits for counting it as that phase. It ended 0.42 Å rms from the pure tetragonal phase, with 6 atoms over 0.7 Å from its sites, and 29% of the way to the polar phase.", "In LDA, the Pbcn phase relaxed to a structure nearer to the polar phase. It ended 0.20 Å rms from the pure polar phase, with 1 atom over 0.7 Å from its sites, and 7% of the way to the monoclinic phase."]}, "run_times": ["one phase's search with PET-MAD, and its r²SCAN+rVV10 relaxations in our DFT code, 20 runs (94 atoms): 471 to 4,305 s each on 8 vCPUs (AMD EPYC).", "tighter r²SCAN+rVV10 relaxations of the phases in our DFT code, 15 runs (94 atoms): 61 to 136 s each on 8 vCPUs (AMD EPYC, Intel Xeon).", "r²SCAN+rVV10 single points in our DFT code, with a search for lower electronic states and Bader charges (94 atoms): 651 s on 16 vCPUs (AMD EPYC).", "the phases, bands and saddle relaxed again in r²SCAN, in our DFT code, with steps from PET-MAD (94 atoms): 6,596 s on 8 vCPUs (Intel Xeon).", "tighter r²SCAN relaxations of the phases in our DFT code (94 atoms): 872 s on 8 vCPUs (Intel Xeon).", "r²SCAN single points in our DFT code, with a search for lower electronic states (94 atoms): 313 s on 16 vCPUs (AMD EPYC 9R45).", "the phases, bands and saddle relaxed again in PBEsol, in our DFT code, with steps from PET-MAD (94 atoms): 1,074 s on 8 vCPUs (AMD EPYC).", "tighter PBEsol relaxations of the phases in our DFT code (94 atoms): 192 s on 8 vCPUs (AMD EPYC).", "PBEsol single points in our DFT code, with a search for lower electronic states (94 atoms): 145 s on 16 vCPUs (Intel Xeon).", "the phases, bands and saddle relaxed again in LDA, in our DFT code, with steps from PET-MAD (94 atoms): 2,366 s on 8 vCPUs (AMD EPYC).", "tighter LDA relaxations of the phases in our DFT code (94 atoms): 110 s on 8 vCPUs (AMD EPYC).", "LDA single points in our DFT code, with a search for lower electronic states (94 atoms): 167 s on 16 vCPUs (Intel Xeon).", "HSE06 single points in our DFT code, with a search for lower electronic states (94 atoms): 66 s on one H200.", "r²SCAN+rVV10 single points in our DFT code, with a search for lower electronic states, 2 runs (94 atoms): 123 to 125 s each on 16 vCPUs (AMD EPYC).", "HSE06 single points in our DFT code, with a search for lower electronic states (94 atoms): 100 s on one H100."]}